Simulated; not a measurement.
{"formula": "NaScP2S6", "space_group": "Fdd2", "property": "Bader charges", "method": {"name": "r²SCAN, with Bader's analysis of the density", "program": "our DFT code", "known_error": "In our tests on over 100 crystals, our DFT code's and VASP's mean charges of an element differed by 0.01 e in the median, and by about 0.3 e at most, in perchlorates, where our DFT code's match a calculation with all the electrons."}, "notes": ["A Bader charge is not an oxidation state: in a salt it's usually smaller, and in an alloy it also counts how the atoms share the space.", "Our own script averages the atoms' charges, and gives any maximum of the density on a bond between two like atoms of a non-metal or metalloid to those atoms.", "The remaining notes are on the crystal's structure and ground state.", "The gap in r²SCAN is typically 20 to 30% too narrow, by our tests."], "structure": {"cell": {"a": 8.277, "b": 11.262, "c": 21.775}, "sites": [["Na", "8a", 0, 0, 0], ["Sc", "8a", 0, 0, 0.3351], ["P", "16b", 0.1093, 0.4421, 0.6731], ["S", "16b", -0.0024, 0.2712, 0.8489], ["S", "16b", 0.0259, 0.2356, 0.5026], ["S", "16b", 0.0258, 0.2733, 0.667]], "relaxed_in": "r²SCAN", "starting_structure": "a calculated one from the Open Quantum Materials Database"}, "values": {"mean_charges_e": {"Na": 0.88, "Sc": 1.88, "P": 1.33, "S": -0.9}, "mean_basin_volumes_Å3": {"Na": 10.2, "Sc": 10.2, "P": 10.9, "S": 34.1}}, "ground_state": {"method": "r²SCAN", "program": "our DFT code", "energy_above_hull_meV_per_atom": 0, "magnetic_order": "none"}, "notes_on_the_results": {"notes": ["The basins leave out 3% of the cell, where the density is under 0.001 electrons per bohr³."]}, "run_times": {"this_property": ["Our DFT code, r²SCAN single point with Bader charges (20 atoms, 96 k-points): 18 s on 16 vCPUs (AMD EPYC)."]}}